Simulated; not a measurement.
{"formula": "Hg2OsCl8", "space_group": "C2/m", "property": "refractive index and optical absorption", "method": {"name": "r²SCAN+rVV10 by independent particles, moved to HSE06's gap, without excitons, local fields, phonons or spin–orbit coupling", "program": "dft", "known_error": "We have no test on magnets, and in our tests on 54 other crystals with direct gaps over 1.2 eV, it missed the refractive index measured below the gap by 3% on average."}, "notes": ["Spin–orbit coupling, which is left out, may change the gap and this spectrum.", "The onsets share the error of HSE06's gap. In our one test on a magnet of a 4d or 5d metal HSE06's gap was about 2 eV wider than the measured one, and in 44 magnetic insulators of 3d metals it missed by 0.7 eV on average.", "The remaining notes are on the crystal's structure and ground state.", "Without a U, the gap in r²SCAN+rVV10 of a compound with moments on an open d shell can be several times too narrow.", "With spin–orbit coupling a gap in r²SCAN+rVV10 is usually too narrow, so it needn't be nearer the real one than the gap without.", "The magnetic orders were compared without spin–orbit coupling, which is strong on Os, and can change which is lowest.", "r²SCAN+rVV10 can choose the wrong magnetic order, or give one to a crystal that really has none."], "caution": "The crystal's structure or ground state is in some doubt; see the notes after the results.", "values": {"refractive_index_at_long_wavelengths": 2.1, "electronic_permittivity": 4.4, "refractive_index_at_589_nm": 2.27, "refractive_index_at_589_nm_by_polarisation": {"along b": 1.99, "at 29° from a": 2.35, "at 55° from c": 2.45}, "birefringence_at_long_wavelengths": 0.348, "birefringence_at_589_nm": 0.458, "abbe_number": null, "onset_of_direct_absorption_at_1_per_μm_eV": 2.37, "onset_above_band_gap_eV": 0.06, "onset_of_direct_absorption_at_10_per_μm_eV": 2.5, "direct_absorption_at_589_nm_per_μm": 0, "efficiency_of_an_ideal_solar_cell_0.5_μm_thick_by_direct_absorption_percent": 11.6}, "structure": {"cell": {"a": 11.342, "b": 8.893, "c": 6.574, "beta": 116.73}, "sites": [["Hg", "4i", 0.3386, 0, 0.4965], ["Os", "2a", 0, 0, 0], ["Cl", "4i", 0.1108, 0, 0.7847], ["Cl", "4i", 0.5557, 0, 0.8059], ["Cl", "8j", 0.1486, 0.1796, 0.2418]], "relaxed_in": "r²SCAN+rVV10", "starting_structure": "a calculated one from the Alexandria database"}, "ground_state": {"method": "r²SCAN+rVV10", "program": "dft", "energy_above_hull_meV_per_atom": 50, "magnetic_order": "antiferromagnetic"}, "notes_on_the_results": {"notes": ["Every transition is moved up by 1.05 eV, which makes the least direct gap 2.35 eV, as in HSE06. The band gap in HSE06 is 2.31 eV, and without phonons nothing is absorbed between the two.", "The transition across r²SCAN+rVV10's least direct gap is forbidden or nearly so: its Kane energy 2|p|²/m is under 0.01 eV. The first transition at that point whose mean Kane energy is 1 eV or more lies 1.68 eV higher.", "Some polarisation reaches 1 per μm at 2.36 eV, and at 2.52 eV all of them do, a spread of 0.17 eV. The first polarisation lies perpendicular to the ab plane and the last along b, 90° apart.", "Up to 9 eV, the mean ε₂, smoothed by 0.1 eV, has 5 peaks, of which the lowest in energy and the most prominent are 1.4 at 2.5 eV, 4.9 at 3.8 eV, 3.5 at 6.2 eV and 3.5 at 7.8 eV.", "The mean index rises by 0.0295 from 656 to 486 nm, for an Abbe number of 43.0, which doesn't count, since the crystal absorbs at or near those wavelengths.", "Sunlight (AM1.5G) offers 8.8 mA/cm² above the band gap of 2.31 eV, of which a film 500 nm thick on a mirror, with no reflection at its front, absorbs 6.3. With only the radiative loss of a perfect absorber with that gap, a film's efficiency would be 11.6%.", "In a magnet one shift for all transitions is crude, and those within an ion's own shell, which colour many such crystals, are missing. Local fields would lower the index and the absorption most for light polarised perpendicular to its chains. If p, d or f levels of Hg and Os form a band edge, spin–orbit coupling mixes them, which can brighten a weak or forbidden transition, though not one that parity forbids, and can shrink the spread between polarisations.", "The remaining notes are on the crystal's structure and ground state.", "The crystal's relaxation moved far from the starting structure.", "By the formula's charges, its Os has four 5d electrons, and in an octahedron spin–orbit coupling usually leaves such an ion with no moment (J = 0). So the real crystal may well have no moments on Os, and no order of them. In our tests K₂OsBr₆ and Ba₂YIrO₆ kept their moments even with the coupling, though both are really non-magnetic (Warzanowski et al., doi:10.1103/PhysRevB.108.125120, 2023; and Hammerath et al., arXiv:1707.06027, 2017)."]}, "run_times": {"this_property": ["HSE06 single point with band energies (22 atoms, 15 k-points, bands at 6 k-points, spin-polarised): 62 s on 16 vCPUs (Intel Xeon).", "r²SCAN+rVV10 single point with independent-particle optics (22 atoms, 72 k-points, 228 bands, k·p interpolation between the k-points, spin-polarised): 1.9 min on 16 vCPUs (Intel Xeon).", "r²SCAN+rVV10 single point with independent-particle optics (22 atoms, 72 k-points, 1 k-point for the optics, 44 empty bands, spin-polarised): 1.8 min on 16 vCPUs (Intel Xeon).", "Together these used 77 vCPU-minutes."]}}